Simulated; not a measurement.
{"formula": "AgW3O9F", "space_group": "Cc", "property": "refractive index and optical absorption", "method": {"name": "r²SCAN by independent particles, moved to HSE06's gap, without excitons, local fields, phonons or spin–orbit coupling", "program": "dft", "known_error": "In our tests on 54 crystals with direct gaps over 1.2 eV, it missed the refractive index measured below the gap by 3% on average, while Abbe numbers were about a quarter too high, and absorption near the edge was often only half the measured."}, "notes": ["If p, d or f levels of W form a band edge, spin–orbit coupling mixes them, which can brighten a weak or forbidden transition, though not one that parity forbids, and can shrink the spread between polarisations.", "The onsets share the error of HSE06's gap. In our tests on 25 oxides of early transition metals to which it gave 2 to 4 eV, HSE06 missed the measured gap, mostly an edge of absorption, by 0.4 eV on average, and was usually too wide.", "Coordinates of k are in the reciprocal axes of the conventional cell.", "The remaining notes are on the crystal's structure and ground state.", "r²SCAN puts Cu's and Ag's filled d levels too high, so such a compound's gap is typically 0.8 to 1.5 eV too narrow, and can close.", "With spin–orbit coupling a gap in r²SCAN is usually too narrow, so it needn't be nearer the real one than the gap without."], "caution": "Some of these results are doubtful; see the notes after them.", "values": {"refractive_index_at_long_wavelengths": 2.28, "electronic_permittivity": 5.18, "refractive_index_at_589_nm": 2.42, "refractive_index_at_589_nm_by_polarisation": {"at 42° from c": 2.28, "at 17° from a": 2.48, "along b": 2.49}, "birefringence_at_long_wavelengths": 0.136, "birefringence_at_589_nm": 0.202, "abbe_number": 8.9, "onset_of_direct_absorption_at_1_per_μm_eV": 2.88, "onset_above_band_gap_eV": 0.0, "onset_of_direct_absorption_at_10_per_μm_eV": 2.95, "direct_absorption_at_589_nm_per_μm": 0, "efficiency_of_an_ideal_solar_cell_0.5_μm_thick_by_direct_absorption_percent": 6.1}, "structure": {"cell": {"a": 7.431, "b": 12.732, "c": 8.757, "beta": 114.9}, "sites": [["Ag", "4a", 0, 0.1276, 0], ["W", "4a", -0.0014, 0.3717, 0.4805], ["W", "4a", 0.2426, 0.3797, 0.9789], ["W", "4a", 0.2476, 0.1246, 0.4821], ["O", "4a", 0.0186, 0.0859, 0.4951], ["O", "4a", 0.0284, 0.3377, 0.0135], ["O", "4a", 0.141, 0.3752, 0.7563], ["O", "4a", 0.1664, 0.1273, 0.2669], ["O", "4a", 0.2036, 0.4791, 0.5042], ["O", "4a", 0.2046, 0.269, 0.5126], ["O", "4a", 0.3412, 0.2324, 1.0019], ["O", "4a", 0.3505, 0.0178, 0.0125], ["O", "4a", 0.3969, 0.1248, 0.7598], ["F", "4a", 0.4037, 0.3759, 0.2272]], "relaxed_in": "r²SCAN", "starting_structure": "a guess, made by putting other elements into another crystal's structure, and relaxing or resizing it with learned potentials"}, "ground_state": {"method": "r²SCAN", "program": "dft", "energy_above_hull_meV_per_atom": 8, "magnetic_order": "none"}, "notes_on_the_results": {"notes": ["Every transition is moved up by 1.03 eV, which makes the least direct gap 2.88 eV, as in HSE06. That is also its band gap, to within 0.02 eV.", "The transition across r²SCAN's least direct gap, at the zone-boundary point k = (0, 1, 0), is weak: its Kane energy 2|p|²/m is 0.39 eV, as a mean over polarisations. That is summed over the 2 transitions within about 0.03 eV of the lowest. The first transition at that point whose mean Kane energy is 1 eV or more lies 2.00 eV higher. But absorption is strong just above that gap, so the transition across the least direct gap doesn't describe the edge.", "Some polarisation reaches 1 per μm at 2.88 eV, and at 2.98 eV all of them do, a spread of 0.10 eV. The first polarisation lies at 4° from a and the last nearly perpendicular to the ab plane, 89° apart.", "Up to 10 eV, the mean ε₂, smoothed by 0.1 eV, has peaks of 2.6 at 3.1 eV, 2.8 at 3.9 eV and 9.0 at 5.7 eV.", "Sunlight (AM1.5G) offers 2.6 mA/cm² above the band gap of 2.87 eV, of which a film 500 nm thick on a mirror, with no reflection at its front, absorbs 2.6. With only the radiative loss of a perfect absorber with that gap, a film's efficiency would be 6.1%.", "Spin–orbit coupling, which is left out, narrows the least direct gap by 0.17 eV, and may move the onsets by as much. The Abbe number would be lower, with the edge so near to blue light."]}, "run_times": {"this_property": ["HSE06 single point with band energies (28 atoms, 3×3×3 k-mesh, bands at 6 k-points): 60 s on 16 vCPUs (AMD EPYC).", "r²SCAN single point with independent-particle optics (28 atoms, 48 k-points, 12-point k-mesh for the optics, 234 bands, k·p interpolation between the k-points): 2.5 min on 4 vCPUs (AMD EPYC).", "r²SCAN single point with independent-particle optics (28 atoms, 48 k-points, 1 k-point for the optics, 70 empty bands): 22 s on 16 vCPUs (AMD EPYC).", "Together these used 32 vCPU-minutes."]}}